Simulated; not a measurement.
{"material": "amorphous Sn₆₉In₁₉Ga₁₂ oxide", "nominal_atomic_percent": {"Ga": 4.22, "In": 6.68, "O": 64.85, "Sn": 24.25}, "how_its_cells_were_made": "The learned potential PET-MAD-S 1.6 cooled 6 melts of about 100 atoms (starting temperature 3300 to 3800 K) at 73 to 240 K/ps, with its pressure corrected to DFT's, to 45% of their starting temperature, and then to 300 K in a few ps. VASP, in r²SCAN+rVV10 without spin, then relaxed each glass's atoms and volume at 0 K. Springs kept the hot anions from pairing. So fast a quench leaves more disorder than a real glass has, and the composition may really crystallise or unmix.", "cell": "Number 5 of 6. One cell's values scatter about the glass's.", "atoms_in_the_cell": {"Ga": 4, "In": 6, "O": 65, "Sn": 25}, "structure": {"method": "A learned potential's quench, last relaxed in r²SCAN+rVV10 by our DFT code.", "cubic_cell_side_angstrom": 10.908, "positions_angstrom": {"Ga": [[7.26, 1.43, 7.64], [9.24, 5.41, 4.22], [6.01, 2.73, 1.07], [8.04, 3.44, 9.56]], "In": [[3.28, 4.1, 0.73], [1.86, 5.53, 4.3], [10.6, 3.41, 6.61], [8.06, 7.12, 6.38], [5.69, 6.25, 9.44], [5.14, 8.54, 1.05]], "O": [[1.38, 7.58, 8.54], [4.14, 10.23, 3.88], [1.39, 4.5, 10.83], [9.77, 6.77, 7.72], [6.63, 3.7, 3.89], [0.73, 10.34, 6.6], [9.88, 3.83, 3.48], [6.49, 7.12, 0.28], [2.53, 10.21, 9.44], [5.26, 2.1, 10.4], [5.95, 0.15, 7.51], [5.17, 9.85, 10.15], [0.24, 6.4, 3.14], [7.68, 1.6, 9.58], [8.02, 5.1, 5.73], [8.34, 1.46, 2.81], [5.13, 4.31, 1.62], [10.86, 5.19, 5.54], [6.7, 9.32, 2.28], [5.61, 5.57, 7.39], [0.45, 1.44, 9.23], [10.6, 9.74, 9.52], [9.49, 3.6, 8.34], [9.71, 2.64, 10.66], [9.09, 0.92, 7.61], [4.41, 3.18, 6.67], [9.07, 7.23, 4.57], [5.0, 5.4, 4.88], [3.13, 1.98, 1.09], [3.22, 1.71, 8.97], [8.02, 9.89, 9.45], [2.06, 0.9, 4.03], [9.36, 7.54, 10.6], [2.44, 5.34, 2.23], [5.1, 7.36, 2.91], [4.52, 1.99, 4.21], [3.77, 8.33, 5.28], [7.04, 10.61, 4.43], [6.24, 7.89, 5.68], [0.92, 7.87, 5.59], [3.18, 0.17, 6.44], [1.4, 9.24, 3.4], [7.12, 2.18, 5.89], [2.64, 5.9, 6.21], [3.9, 7.25, 10.8], [7.61, 3.52, 0.87], [9.9, 5.08, 0.9], [1.18, 7.82, 0.54], [5.74, 1.27, 2.14], [9.77, 10.14, 4.21], [6.6, 3.25, 8.09], [9.55, 8.59, 2.24], [4.5, 7.98, 8.16], [7.2, 7.67, 8.37], [4.23, 4.66, 9.76], [1.52, 2.23, 6.83], [0.19, 2.05, 1.9], [3.67, 10.28, 1.24], [1.96, 3.44, 4.43], [10.2, 1.78, 5.3], [7.82, 5.83, 2.6], [0.98, 4.58, 8.03], [8.87, 9.15, 6.84], [9.48, 10.76, 0.82], [7.59, 5.2, 9.82]], "Sn": [[0.25, 3.49, 9.53], [6.24, 9.44, 8.53], [9.33, 3.0, 1.72], [3.71, 0.83, 2.67], [6.6, 1.67, 4.01], [5.88, 5.47, 3.07], [9.21, 8.39, 8.74], [5.67, 9.0, 4.13], [3.09, 2.1, 5.59], [2.89, 8.24, 9.48], [0.79, 5.97, 1.25], [0.78, 6.42, 7.07], [0.49, 2.22, 3.78], [3.9, 0.54, 10.52], [2.34, 9.7, 5.08], [1.78, 0.55, 7.95], [8.18, 6.12, 0.61], [6.29, 4.09, 6.01], [4.66, 3.09, 8.66], [9.76, 10.78, 6.08], [8.4, 10.33, 2.66], [10.5, 9.01, 0.53], [4.47, 6.83, 6.33], [10.68, 8.24, 3.96], [9.41, 0.6, 9.74]]}}, "density": {"method": "The volume that VASP's r²SCAN+rVV10 gave after the learned potential's quench.", "known_error": "It was 4% from the measured density (root mean square) in 45 oxide glasses and dense films.", "g_per_cm3": 6.37}, "thermal_conductivity": {"method": "Calculated by the harmonic theory of Allen and Feldman, in r²SCAN+rVV10 without spin, by our plane-wave PAW DFT code. That relaxed the cell's atoms again at its volume, to 0.003 eV/Å, and found its force constants by perturbation theory, at 500 eV and Γ. They were interpolated to 4×4×4 wavevectors, with the long-ranged forces of the Born charges. A mode's diffusivity sums its couplings to the others by the heat flux, and we gave that sum's delta function a Gaussian's standard deviation of 1.1 meV, which is four spacings of the lower half of the modes. The modes have Bose–Einstein statistics, and the structure is frozen at every temperature. Anharmonicity, the long free paths of sound waves, any electrons' heat and a film's interfaces are left out.", "known_error": "It usually reads low, and it failed its check on films. For about 55 bulk oxide glasses at room temperature, it gave a median 0.8 of the measured value, and 0.65 to 1.1 for eight in ten. About a quarter of those were measured as diffusivities, which we multiplied by our own heat capacities. For 19 oxide and nitride films the median was 0.8 too, but that range was 0.5 to 1.6, and it predicted the changes between one laboratory's films no better than assuming none. In–Zn and In–Ga–Zn oxides read 0.45 to 0.75, and no oxide of Hf or Zr could be checked. Other temperatures are nearly unchecked, and the cold values can be much lower still, as Si₃N₄'s was at 100 K.", "at_300_k_w_per_m_k": 0.759, "along_x_y_and_z_at_300_k_w_per_m_k": [0.668, 0.783, 0.826], "by_temperature_w_per_m_k": {"100 K": 0.413, "150 K": 0.549, "200 K": 0.644, "250 K": 0.712, "300 K": 0.759, "400 K": 0.818, "500 K": 0.85, "600 K": 0.87}}, "dielectric_response": {"method": "Perturbation theory in r²SCAN+rVV10 by our DFT code, on a shifted 2×2×2 mesh, with the ions' part from the harmonic modes at Γ. One soft mode can dominate that part in a cell.", "known_error": "These weren't themselves checked against measurements. In 356 oxide cells both constants were a median 2% above those of a method in VASP, whose static constant erred by about 25% against measured oxides. That one was 1.6 to 1.8 times too high for five of nine films with much La or Zr, and only 0.4 to 0.6 of the four highest measured constants, those of Nb₂O₅, SrTa₂O₆, LaLuO₃ and a bismuth borate.", "electronic_dielectric_constant": 4.19, "static_dielectric_constant": 15.0, "mean_born_charges_e": {"Ga": 3.13, "In": 3.38, "O": -2.05, "Sn": 4.02}}, "notes_on_the_results": {"remarks": ["1 of the 6 melts showed Bragg peaks at first, and ended amorphous only when cooled again, faster."]}, "run_times": ["r²SCAN+rVV10 relaxation, perturbation theory with a field and Allen–Feldman sums in our DFT code (100 atoms): 644 s on 16 vCPUs (AMD EPYC)."]}